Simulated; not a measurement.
{"material": "amorphous B₆₀Al₂₇Ge₈P₅ oxide", "family": "silicate glasses and oxynitrides", "design": {"base": "B", "second": "Ge", "second_percent": 8, "third": "P", "third_percent": 5, "fourth": "Al", "fourth_percent": 27, "nitrogen": 0}, "nominal_atomic_percent": {"Al": 10.42, "B": 23.17, "Ge": 3.09, "O": 61.39, "P": 1.93}, "method": "One cell of this glass, which learned potentials quenched from the melt and DFT then relaxed. One cell's values scatter about the glass's. Springs kept the hot anions from pairing. So fast a quench leaves more disorder than a real glass has, and the composition may really crystallise or unmix. VASP then calculated the cells in r²SCAN+rVV10 at one k-point, without spin. A cell counts as relaxed if no force is over 0.15 eV/Å. A learned potential proposes how the ions follow a strain or a field, and directions in which it slides are pinned. That can leave one cell's modulus a fifth too high. The moduli are Voigt's averages, an upper bound. Neighbours are counted within 1.32 times the cation's usual distance to its three nearest anions, and their means are over the cations. The mean bond length averages each kind of bond's median. The formation energy is from the elements' crystals and molecules, whose runs had their own cutoff and k-meshes, with no correction. The electrons' responses are plain r²SCAN's. The spectrum is of independent electrons on a finer mesh, with the empty bands raised by HSE06's shift. Tauc's line is fitted where α is 30,000 to 200,000 per cm, and no gap is given where it ends well below the cells' lowest transitions. The index is at 633 nm, from ε∞ in a finite field, with that spectrum's dispersion.", "check_against_measurements": {"summary": "Against measurements on dense films and bulk glasses of oxides and oxynitrides, this method's mean error, and its root-mean-square error in a change, were: density 1% low and 5% (45 cases); Young's modulus 18% low and 21% (29 cases); index 1% high and 3% (34 cases); dielectric constant κ 3% low and 37% (76 cases); Tauc gap 13% low and 23% (31 cases, and 1 with no value). Over amorphous materials of all sorts, they were 1% high and 2% for 50 bond lengths, and 1% high and 13% for 53 coordination numbers. No formation energy or thermal conductivity was compared.", "properties": {"density": {"bar": "met", "least_change_taken_as_resolved": "12%"}, "Young's modulus": {"bar": "missed, with an error in a change of 21% (23% among films), against a bar of 11% and 64% for predicting no change", "least_change_taken_as_resolved": "26%"}, "refractive index": {"bar": "missed, with an error in a change of 4.1% among films, against a bar of 3.5% and 19% for predicting no change", "least_change_taken_as_resolved": "7%"}, "dielectric constant κ": {"bar": "missed, with an error in a change of 37% (45% among films), against a bar of 15% and 90% for predicting no change", "least_change_taken_as_resolved": "57%"}, "Tauc gap": {"bar": "missed, with an error in a change of 23%, against a bar of 9% and 39% for predicting no change", "least_change_taken_as_resolved": "26%"}, "mean bond length": {"bar": "missed, with an error in a change of 2.7% among films, against a bar of 2% and 22% for predicting no change", "least_change_taken_as_resolved": "4%"}, "mean coordination number": {"bar": "missed, with an error in a change of 13% (15% among films), against a bar of 10% and 69% for predicting no change", "least_change_taken_as_resolved": "17%"}}}, "atoms_in_the_cell": {"Al": 10, "B": 24, "Ge": 3, "O": 62, "P": 2}, "density_g_per_cm3": 2.359, "youngs_modulus_gpa": 51.84, "mean_coordination": 3.487, "mean_bond_length_angstrom": 1.53, "formation_energy_ev_per_atom": -2.608, "bulk_modulus_gpa": 40.077, "shear_modulus_gpa": 20.18, "failures": [], "structure_from_the_learned_potential": {"cubic_cell_side_angstrom": 10.801, "positions_angstrom": {"Al": [[1.355, 1.468, 1.422], [4.522, 1.703, 7.396], [3.265, 1.072, 3.201], [7.917, 8.972, 9.737], [9.521, 1.816, 5.421], [10.205, 9.813, 5.614], [8.322, 4.702, 0.782], [6.918, 6.118, 6.062], [10.059, 10.272, 2.929], [1.217, 3.272, 4.216]], "B": [[7.647, 8.759, 6.334], [5.604, 9.115, 0.491], [2.169, 8.635, 0.106], [4.156, 4.437, 1.197], [3.603, 10.582, 1.089], [6.247, 4.068, 2.744], [5.192, 2.612, 4.675], [7.486, 3.58, 4.935], [1.979, 5.908, 4.997], [7.593, 10.314, 1.395], [4.619, 9.014, 2.745], [10.55, 8.671, 10.78], [2.515, 6.182, 0.691], [5.887, 0.912, 0.472], [4.585, 2.813, 10.093], [9.728, 7.038, 1.639], [6.429, 10.224, 7.793], [10.51, 1.323, 8.254], [3.537, 8.393, 7.66], [1.055, 5.511, 7.28], [0.932, 5.251, 9.726], [4.929, 7.426, 9.418], [2.423, 1.401, 5.688], [9.994, 7.461, 4.065]], "Ge": [[1.779, 10.435, 7.668], [4.221, 7.406, 5.094], [10.076, 4.995, 5.307]], "O": [[6.251, 3.637, 4.174], [10.293, 8.806, 4.075], [3.372, 5.5, 1.502], [5.05, 4.065, 2.167], [7.09, 9.269, 0.547], [2.847, 6.624, 4.276], [10.136, 1.391, 6.974], [5.199, 8.459, 1.663], [8.698, 9.611, 6.375], [3.973, 3.823, 0.004], [10.167, 6.754, 5.224], [1.988, 2.677, 5.633], [0.37, 0.165, 1.86], [5.528, 0.367, 7.529], [5.01, 10.588, 0.468], [6.469, 9.09, 6.963], [2.524, 0.529, 4.686], [5.564, 2.09, 10.757], [4.166, 7.363, 8.309], [7.263, 10.275, 8.852], [3.111, 1.101, 1.336], [9.561, 9.203, 10.085], [2.785, 7.497, 0.561], [2.845, 0.967, 6.989], [5.229, 8.566, 10.048], [7.514, 4.822, 10.025], [6.933, 5.508, 7.716], [8.463, 10.071, 2.335], [7.727, 7.563, 5.7], [0.846, 9.629, 6.5], [7.891, 2.39, 5.299], [9.604, 6.748, 2.987], [4.706, 1.906, 3.678], [0.755, 0.585, 8.734], [9.243, 6.16, 0.765], [1.955, 5.971, 6.362], [1.809, 2.413, 2.869], [3.508, 8.435, 6.317], [2.916, 9.357, 8.41], [7.418, 4.416, 2.243], [0.988, 8.577, 10.228], [5.306, 6.13, 5.465], [3.827, 10.146, 2.528], [10.245, 3.299, 4.643], [8.089, 4.817, 5.258], [4.852, 8.572, 3.989], [0.858, 2.477, 0.103], [10.018, 0.428, 4.49], [9.312, 3.244, 0.582], [4.268, 2.644, 8.815], [7.75, 7.274, 9.257], [2.726, 9.832, 0.327], [5.553, 6.216, 9.758], [10.685, 4.348, 9.61], [7.066, 0.755, 1.134], [1.403, 5.784, 8.576], [10.69, 4.847, 6.952], [9.81, 2.088, 9.217], [1.439, 5.528, 0.14], [1.091, 5.043, 4.347], [4.969, 2.646, 5.976], [10.388, 8.188, 1.298]], "P": [[10.367, 3.005, 10.326], [6.984, 5.956, 9.17]]}}, "structure_relaxed_by_dft": {"cubic_cell_side_angstrom": 10.823, "positions_angstrom": {"Al": [[1.366, 1.475, 1.438], [4.523, 1.697, 7.41], [3.28, 1.057, 3.205], [7.938, 8.991, 9.758], [9.543, 1.819, 5.442], [10.223, 9.832, 5.624], [8.33, 4.715, 0.782], [6.937, 6.129, 6.069], [10.089, 10.295, 2.946], [1.219, 3.285, 4.217]], "B": [[7.667, 8.769, 6.339], [5.622, 9.13, 0.488], [2.185, 8.648, 0.073], [4.158, 4.445, 1.21], [3.614, 10.596, 1.087], [6.249, 4.079, 2.752], [5.206, 2.593, 4.685], [7.503, 3.584, 4.952], [1.977, 5.93, 5.017], [7.625, 10.334, 1.393], [4.634, 9.025, 2.752], [10.57, 8.707, 10.8], [2.519, 6.189, 0.67], [5.902, 0.915, 0.48], [4.6, 2.816, 10.118], [9.746, 7.054, 1.637], [6.423, 10.233, 7.804], [10.532, 1.326, 8.279], [3.539, 8.417, 7.674], [1.041, 5.542, 7.303], [0.923, 5.261, 9.753], [4.935, 7.445, 9.433], [2.429, 1.408, 5.688], [10.009, 7.484, 4.071]], "Ge": [[1.782, 10.467, 7.675], [4.229, 7.424, 5.117], [10.099, 5.011, 5.315]], "O": [[6.272, 3.626, 4.179], [10.309, 8.832, 4.083], [3.367, 5.512, 1.497], [5.037, 4.084, 2.2], [7.113, 9.289, 0.544], [2.856, 6.641, 4.296], [10.163, 1.413, 6.997], [5.221, 8.477, 1.667], [8.721, 9.622, 6.391], [3.998, 3.836, 0.007], [10.193, 6.775, 5.227], [1.993, 2.684, 5.631], [0.394, 0.164, 1.891], [5.513, 0.346, 7.537], [5.026, 10.61, 0.473], [6.482, 9.1, 6.962], [2.536, 0.527, 4.692], [5.575, 2.094, 10.793], [4.168, 7.387, 8.325], [7.254, 10.278, 8.87], [3.117, 1.094, 1.341], [9.575, 9.251, 10.117], [2.817, 7.497, 0.481], [2.846, 0.975, 7.001], [5.239, 8.58, 10.072], [7.531, 4.847, 10.042], [6.97, 5.549, 7.731], [8.503, 10.093, 2.329], [7.749, 7.572, 5.702], [0.846, 9.663, 6.506], [7.913, 2.399, 5.331], [9.618, 6.771, 2.989], [4.725, 1.886, 3.684], [0.759, 0.583, 8.757], [9.264, 6.166, 0.768], [1.942, 6.01, 6.383], [1.823, 2.421, 2.875], [3.525, 8.475, 6.327], [2.906, 9.378, 8.427], [7.414, 4.422, 2.23], [0.986, 8.609, 10.244], [5.317, 6.143, 5.486], [3.837, 10.159, 2.533], [10.271, 3.299, 4.66], [8.101, 4.825, 5.28], [4.869, 8.574, 3.995], [0.835, 2.468, 0.123], [10.029, 0.427, 4.509], [9.322, 3.262, 0.577], [4.282, 2.617, 8.842], [7.766, 7.297, 9.289], [2.74, 9.841, 0.325], [5.574, 6.234, 9.757], [10.716, 4.332, 9.629], [7.086, 0.752, 1.14], [1.387, 5.805, 8.604], [10.697, 4.879, 6.97], [9.828, 2.082, 9.254], [1.422, 5.54, 0.15], [1.091, 5.055, 4.365], [4.986, 2.63, 5.987], [10.411, 8.203, 1.29]], "P": [[10.382, 3.006, 10.354], [7.007, 5.98, 9.188]]}}, "run_times": ["melt and quench on the learned potential PET-MAD-S 1.6 (with VASP's single points, to correct its pressure), 6 runs (101 atoms): 3,196 to 5,104 s each on 4 vCPUs (Intel Xeon).", "r²SCAN+rVV10 relaxation in VASP, 6 runs (101 atoms): 561 to 4,243 s each on 16 vCPUs (AMD EPYC, Intel Xeon).", "r²SCAN response to a field in VASP, 4 runs (101 atoms): 1,023 to 1,814 s each on 16 vCPUs (AMD EPYC).", "r²SCAN+rVV10 force constants in VASP, 4 runs (101 atoms): 1,187 to 1,475 s each on 16 vCPUs (AMD EPYC).", "r²SCAN+rVV10 elastic constants in VASP, 5 runs (101 atoms): 1,787 to 2,295 s each on 16 vCPUs (AMD EPYC, Intel Xeon).", "HSE06 levels in VASP, 4 runs (101 atoms): 133 to 203 s each on 16 vCPUs (AMD EPYC).", "r²SCAN optical spectrum in VASP, 4 runs (101 atoms): 441 to 551 s each on 16 vCPUs (AMD EPYC, Intel Xeon).", "r²SCAN response to a field in VASP (again, by damped steps, as the Born charges had missed their sum rule) (101 atoms): 1,843 s on 16 vCPUs (AMD EPYC).", "r²SCAN+rVV10 elastic constants in VASP, with no result: 2,055 s on 16 vCPUs (AMD EPYC)."]}